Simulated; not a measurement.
{"formula": "EuPdPb2", "space_group": "Cmcm", "property": "relaxed structure and formation energy", "method": {"name": "r²SCAN", "program": "dft", "known_error": "On alloys and other crystals with few anions or none in our tests, it missed measured formation enthalpies by 0.05 eV per atom and volumes by 1.5% on average. Its competing phases and elements may have used one too. Put on one zero, their energies agreed within 0.13 meV per atom in nine of ten, but about one magnetic run in fifty ended in another state."}, "notes": ["A learned potential took the relaxation's first steps, and DFT finished it. No distortion of lower symmetry was looked for, except any that an order of spins or orbitals brings, so the crystal may be unstable against one.", "The hull is built from a list of measured and predicted phases of these elements, in the same method. Most of those were relaxed by a learned potential and then loosely by DFT, which in a few left the potential's cell as it was.", "In our tests the cohesive energies of 22 transition metals missed by 0.4 eV per atom on average, and a compound carries its elements' errors in proportion.", "Without spin–orbit coupling, which lowers free atoms of Tl, Pb, Bi and Po, the cohesive energy is too high.", "The states at the Fermi level are averaged over about 0.1 eV.", "Our list of phases has no other structure of this formula, so none was compared.", "r²SCAN puts Eu's filled 4f levels too high, which narrows the gap of a compound of divalent Eu or closes it, and its volume can be 5% too small.", "r²SCAN can choose the wrong magnetic order in a metal."], "caution": "Some of these results are doubtful; see the notes after them.", "values": {"formation_energy_eV_per_atom": -0.603, "energy_above_hull_meV_per_atom": 0, "cohesive_energy_eV_per_atom": 3.58, "band_gap_eV": 0.0, "states_at_fermi_level_per_eV_per_atom": 0.45, "unenhanced_sommerfeld_coefficient_mJ_per_K2_per_mol_of_atoms": 1.07, "density_g_per_cm3": 10.76, "volume_Å3_per_atom": 25.96, "magnetic_order": "antiferromagnetic", "kind_of_order_is_decided_in_this_method": false, "net_moment_μB_per_formula_unit": 0.0, "formation_energy_with_spin_orbit_eV_per_atom": -0.603, "band_gap_with_spin_orbit_eV": 0.0, "states_at_fermi_level_with_spin_orbit_per_eV_per_atom": 0.55, "dimensions_of_bonding": 3, "is_polar": false, "nearest_neighbours_Å": {"Pd–Pb": 2.87, "Eu–Pd": 3.17}, "neighbours": {"Eu": "3 Pd (1 at 3.17 and 2 at 3.53 Å) and 10 Pb (4 at 3.34, 2 at 3.69 and 4 at 3.76 Å)", "Pd": "6 Pb (4 at 2.87 and 2 at 2.93 Å) and 3 Eu (1 at 3.17 and 2 at 3.53 Å)", "Pb": "3 Pd (2 at 2.87 and 1 at 2.93 Å), 4 Pb (1 at 3.18, 1 at 3.40 and 2 at 3.47 Å) and 5 Eu (2 at 3.34, 1 at 3.69 and 2 at 3.76 Å)"}, "lowest_mixture_of_other_formulas": [{"formula": "Eu2Pd3Pb5", "space_group": "Cmc2_1", "share_of_atoms": 0.5, "formation_energy_eV_per_atom": -0.552, "structure_is_by_analogy": true}, {"formula": "EuPdPb", "space_group": "Pnma", "share_of_atoms": 0.3, "formation_energy_eV_per_atom": -0.719, "structure_is_by_analogy": true}, {"formula": "EuPb3", "space_group": "Pm-3m", "share_of_atoms": 0.2, "formation_energy_eV_per_atom": -0.49, "structure_is_from": "the Materials Project"}], "energy_above_that_mixture_meV_per_atom": -13}, "structure": {"cell": {"a": 4.608, "b": 11.674, "c": 7.723}, "sites": [["Eu", "4c", 0, 0.0726, 0.25], ["Pd", "4c", 0, 0.8013, 0.25], ["Pb", "8f", 0, 0.3575, 0.0443]], "relaxed_in": "r²SCAN", "before_relaxation": {"source": "a calculated one from the Open Quantum Materials Database", "space_group": "Cmcm", "cell": {"a": 4.608, "b": 11.488, "c": 7.857}, "sites": [["Eu", "4c", 0, 0.0711, 0.25], ["Pd", "4c", 0, 0.7973, 0.25], ["Pb", "8f", 0, 0.3581, 0.0446]]}}, "notes_on_the_results": {"notes": ["The values with spin–orbit coupling rest on a further run, with no atom moved and the spins started along c. All the others leave it out. The coupling's change in the states at the Fermi level is only rough, above all near a band's edge, since its tetrahedra aren't corrected for the bands' curvature.", "The formation energy is relative to distorted bcc Eu (antiferromagnetic in r²SCAN), fcc Pd (ferromagnetic in r²SCAN, unlike the real metal; the moments lower it by about 10 meV per atom) and fcc Pb.", "The relaxed crystal is itself among the listed phases, one from OQMD.", "The magnetic order is undecided, since the lowest states are too close to rank with confidence.", "In its magnetic order, a distortion strains the crystal by up to 0.3%, which is averaged out in the structure that is given."]}, "run_times": {"relaxation_and_ground_state": ["r²SCAN single point, 4 runs (8 atoms, spin-polarised): from 17 s (48 k-points) to 27 s (162 k-points, light settings) on 4 vCPUs (AMD EPYC), summing to 84 s.", "r²SCAN single point, 11 runs (spin-polarised): from 15 s (16 atoms, 96 k-points, light settings) to 40 s (16 atoms, 288 k-points) on 16 vCPUs (AMD EPYC), summing to 3.9 min.", "r²SCAN relaxation, 4 runs (spin-polarised): from 25 s (8 atoms, 192 k-points, 5 steps) to 67 s (16 atoms, 288 k-points, 4 steps) on 16 vCPUs (AMD EPYC), summing to 2.5 min.", "r²SCAN single point with band energies (16 atoms, 288 k-points, bands at 152 k-points, spin-polarised): 82 s on 16 vCPUs (AMD EPYC).", "r²SCAN single point with density of states (16 atoms, 54 k-points, 432-point k-mesh for the density of states, spin-polarised): 49 s on 16 vCPUs (AMD EPYC).", "r²SCAN+SOC single point with density of states (16 atoms, 54 k-points, 432-point k-mesh for the density of states): 20 min on 16 vCPUs (AMD EPYC).", "Together these used 7.6 vCPU-hours."]}}